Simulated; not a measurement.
{"formula": "Ca2PtCuAl4", "space_group": "Amm2", "property": "plasma frequency and Fermi velocity", "method": {"name": "r²SCAN", "program": "The DFT code and BoltzTraP2 26.3.1", "known_error": "In our tests on 28 metals, its plasma frequencies missed the measured ones by 13% in the median and were mostly too high, most of all in the magnets Fe and FeSn, at 1.7 and 2.6 times the measured."}, "notes": ["BoltzTraP2 interpolated the bands from 1576 irreducible k-points. The sums over the Fermi surface are at 300 K, without spin–orbit coupling. The plasma frequency is Drude's, unscreened. All electrons are taken to have one mean free path λ, which isn't calculated. Correlations that make electrons heavier are left out."], "values": {"plasma_frequency_eV": 4.58, "rms_fermi_velocity_1e5_m_per_s": 6.4, "resistivity_times_mean_free_path_1e-16_ohm_m2": 16.1, "lowest_plasma_frequency_eV": 3.94, "highest_plasma_frequency_eV": 5.17, "resistivity_times_mean_free_path_along_best_axis_1e-16_ohm_m2": 13.8, "resistivity_times_mean_free_path_along_worst_axis_1e-16_ohm_m2": 18.0}, "structure": {"cell": {"a": 7.14, "b": 4.15, "c": 10.538}, "sites": [["Ca", "2a", 0, 0, 0], ["Ca", "2b", 0.5, 0, 0.1132], ["Pt", "2a", 0, 0, 0.2759], ["Cu", "2b", 0.5, 0, 0.8373], ["Al", "4c", 0.1956, 0, 0.7216], ["Al", "4c", 0.3103, 0, 0.3951]], "relaxed_in": "r²SCAN", "starting_structure": "a calculated one from the Open Quantum Materials Database"}, "ground_state": {"method": "r²SCAN", "program": "dft", "energy_above_hull_meV_per_atom": 3, "magnetic_order": "none"}, "notes_on_the_results": {"notes": ["The plasma frequency is 5.17 eV along b, 4.53 along a and 3.94 along c, with a root mean square of 4.58. On their own k-mesh, these sums have 0.38 states per eV and atom at the Fermi level.", "The resistivity times λ is 13.8 × 10⁻¹⁶ Ω m² along b, 17.1 along a and 18.0 along c, with a harmonic mean of 16.1."]}, "run_times": {"this_property": ["r²SCAN single point with band energies (8 atoms, 288 k-points, bands at 102 k-points): 28 s on 4 vCPUs (AMD EPYC).", "r²SCAN single point with band energies, 6 runs (8 atoms, 288 k-points): from 14 s (bands at 320 k-points) to 35 s (bands at 1,576 k-points) on 16 vCPUs, summing to 2.1 min.", "BoltzTraP2, band interpolation and Boltzmann transport, 4 runs (8 atoms): from 7 s (5 bands, 605 irreducible k-points) to 21 s (5 bands, 1,576 irreducible k-points) on 4 vCPUs (AMD EPYC), summing to 46 s.", "Together these used 39 vCPU-minutes."]}}